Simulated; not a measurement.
{"formula": "AgZn2InS4", "space_group": "I-42m", "property": "point defect", "of": {"defect": "In vacancy"}, "method": {"name": "HSE06 supercell at one k-point, with the atoms held where r²SCAN left them after a search in PBEsol, and corrected for its size", "program": "VASP 6.6.1, with our DFT code for the band gap and the permittivities, and pydefect 0.10.1 for the correction"}, "notes": ["Charges from +3 to −3 were calculated, in a supercell of 48 atoms whose images lie 10.5 Å apart. There, at one mean-value k-point, away from Γ, VASP relaxed 32 defect structures with PBEsol, and then, with r²SCAN, the best at each charge that the defect held. A relaxation stops, often at its first step in the second functional, once it is predicted to gain under 4 meV more in the first or 8 meV in the second, and that gain is counted. One that runs out of steps may have up to 50 meV left. The size correction (after Kumagai and Oba) uses a static permittivity of 9.1 to 9.3 by axis.", "At a charge of −1 or above, the vacancy's holes can bond the anions around it in many ways. So further starting structures brought those anions together, or moved one towards the empty site. The most promising new structures, if any, were also relaxed in r²SCAN, and count where it finds them clearly lower. A still lower one isn't ruled out.", "Only the nearest neighbours are listed, so longer bonds may be left out.", "The remaining notes are on the crystal's structure and ground state.", "r²SCAN puts Cu's and Ag's filled d levels too high, so such a compound's gap is typically 0.6 to 1.1 eV too narrow, and can close."], "caution": "Some of these results are doubtful; see the notes after them.", "structure": {"cell": {"a": 5.588, "c": 11.236}, "sites": [["Ag", "2a", 0, 0, 0], ["Zn", "4d", 0, 0.5, 0.25], ["In", "2b", 0, 0, 0.5], ["S", "8i", 0.2455, 0.2455, 0.3637]], "relaxed_in": "r²SCAN", "starting_structure": "a calculated one, made by putting other elements into a structure from the Materials Project or the Crystallography Open Database and relaxing it with the learned potential PET-OMat"}, "values": {"host_band_gap_eV": 2.18, "stable_charges": null, "transition_levels": [{"charges": "+2/+1", "above_valence_band_eV": 0.35, "below_conduction_band_eV": 1.82}, {"charges": "+1/-1", "above_valence_band_eV": null, "below_conduction_band_eV": null}, {"charges": "-1/-3", "above_valence_band_eV": null, "below_conduction_band_eV": null}]}, "ground_state": {"method": "r²SCAN", "program": "our DFT code", "energy_above_hull_meV_per_atom": 18, "magnetic_order": "none"}, "notes_on_the_results": {"notes": ["VASP then ran HSE06 on eight of the defect's structures and on the perfect cell, with the atoms held. Those are the states that were stable in r²SCAN or might become so, and the hybrid hasn't tested any other charge. The valence-band top is the perfect cell's highest level, moved by r²SCAN's step from its k-point to the true top, and the gap of 2.2 eV is HSE06's by our DFT code.", "A hybrid can put a charge's structures and spins in another order than r²SCAN does, and tends to favour bonds between anions. So any other one that r²SCAN had relaxed was to be repeated too, if by r²SCAN's differences of energy it would come within 0.2 eV of being stable in HSE06, or within 0.8 eV where it has more such bonds than r²SCAN's choice. That added two runs, at a charge of +1 and −1. For the charge of −1, a state with one more such bond and no unpaired electron lies 0.38 eV below the first one that HSE06 ran, and takes its place. r²SCAN had put it 0.17 eV above its own choice.", "The level (+2/+1) lies 0.35 eV above the valence-band top and 1.82 eV below the conduction-band bottom.", "At a charge of −3, its 4 nearest S (at first 2.47 Å away) move about 0.15 Å inwards. At a charge of −1, its 4 nearest S (at first 2.47 Å away) move by 0.1 to 0.5 Å inwards, and two S have formed a bond of 2.11 Å. At a charge of +1, one S atom nearby moves 2.8 Å, into the empty site, and then has 2 S at 2.10 Å. At a charge of +2, with one unpaired electron and 71% of the atoms' spin on two S, one S atom nearby moves 2.6 Å, into the empty site, and then has 2 S at 2.08 Å.", "The study in r²SCAN has these doubts, which the hybrid hasn't tested. With the Fermi level at the conduction-band bottom, Zn on In's site and a distant vacancy of Zn together cost 1.7 eV less, so there this vacancy may turn into such a pair.", "Separate calculations, on this crystal or similar ones, suggest that, at a charge of −2 or −3, the vacancy may have a lower structure than this search found, in which an atom of another element has left its own site for the empty one. So the values that this is estimated to change most aren't given, and others may be off by some tenths of an eV. The other values and notes are for the structures that were found, which may persist behind a barrier that wasn't calculated."], "on_the_method": {"known_error": "This sort of defect wasn't checked systematically, but donors' levels deeper than 0.1 eV were 0.3 eV from measured ones on average, and anion vacancies' 0.5 eV."}}, "run_times": {"this_property": ["Our DFT code, r²SCAN single point (8 atoms, 75 k-points): 9 s on 4 vCPUs (AMD EPYC).", "Our DFT code, HSE06 single point (8 atoms, 75 k-points): 25 s on 16 vCPUs (AMD EPYC).", "Our DFT code, r²SCAN single point with band energies (8 atoms, 147 k-points, bands at 4 k-points): 10 s on 4 vCPUs (AMD EPYC).", "Our DFT code, r²SCAN DFPT Γ-point phonons, permittivity and Born charges with their ground state (8 atoms, 5×5×5 k-mesh, 7×7×7 k-mesh for the density and further k-points of its own for the field's response): 28 s on 16 vCPUs (AMD EPYC).", "pydefect, finite-size charge corrections, 52 runs: 2 to 6 s each on 4 vCPUs, summing to 2.3 min.", "Its runs, timed or not, include those on the perfect crystal, and the semilocal search for the defect's structures."]}}